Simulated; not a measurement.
{"formula": "NaCN2H", "space_group": "Pbcm", "property": "large polarons", "method": {"name": "r²SCAN, by Fröhlich's model and Feynman's solution of it, from the band masses, the Born charges and the vibrations at Γ", "program": "dft", "known_error": "In our tests on six simple semiconductors and halides, the electrons' coupling lay within 20% of the value that follows from measurements in five (listed by Devreese, arXiv:cond-mat/0004497) and was half of it in CuCl (whose measured phonon we took from memory), and holes, edges of d or f bands and compounds of Pb, Bi or Po weren't tested."}, "notes": ["Masses are in electron masses, at the polar phonons' energy from each band edge, and α is the Fröhlich coupling. The model leaves out short-range forces, which can trap a carrier whatever its α.", "The remaining notes are on the crystal's structure and ground state.", "The gap in r²SCAN is typically 20 to 30% too narrow, by our tests."], "caution": "Some of these results are doubtful; see the notes after them.", "values": {"electron_frohlich_coupling": 3.53, "electron_polaron_binding_meV": 169, "electron_polaron_mass_m_e": 1.6, "hole_frohlich_coupling": 9.85, "hole_polaron_binding_meV": null, "hole_polaron_mass_m_e": null, "mean_longitudinal_polar_phonon_meV": 45}, "structure": {"cell": {"a": 3.461, "b": 10.395, "c": 6.424}, "sites": [["Na", "4c", 0.2326, 0.25, 0], ["C", "4d", 0.1964, 0.5494, 0.25], ["N", "4d", 0.119, 0.4299, 0.25], ["N", "4d", 0.2946, 0.6593, 0.25], ["H", "4d", 0.1712, 0.9133, 0.25]], "relaxed_in": "r²SCAN", "starting_structure": "a measured one from the Crystallography Open Database"}, "ground_state": {"method": "r²SCAN", "program": "dft", "energy_above_hull_meV_per_atom": 41, "magnetic_order": "none"}, "notes_on_the_results": {"notes": ["ε∞ is 2.48 and ε₀ is 5.80, and 1/ε∞ − 1/ε₀, as a mean over directions, is 0.233. The longitudinal polar modes that screen most lie between 32 and 76 meV.", "Electrons, at Γ: the conductivity mass is 0.70, and α uses ⟨√m⟩² = 0.72. Summed over the polar modes, α is 3.53, and with a mean phonon of 46 meV the length √(ħ/2mω) is 10.8 Å. The polaron is bound by 169 meV, and its mass is 1.6.", "Holes, at Γ: the conductivity mass is 3.4, and α uses ⟨√m⟩² = 6.1. Summed over the polar modes, α is 9.85, and with a mean phonon of 45 meV the length √(ħ/2mω) is 3.7 Å. The polaron is bound by 592 meV, and its mass is 6200. With the band's anisotropy, the coupling is taken to add to the polaron's mass as α = 18.13 would in a round band. By direction and band, the masses run from about 1.1 to 28 or more, so one mass stands for them only roughly. The polaron's binding and mass count as no value, since so strongly coupled a carrier may well trap itself and hop, which a large polaron's model doesn't describe."]}, "run_times": {"this_property": ["r²SCAN DFPT Γ-point phonons, permittivity and Born charges with their ground state (20 atoms, 48 k-points, further k-points of its own for the field's response): 23 s on 16 vCPUs (AMD EPYC).", "r²SCAN single point with band energies (20 atoms, 48 k-points, bands at 56 k-points): 7 s on 16 vCPUs (AMD EPYC).", "Together these used 8.0 vCPU-minutes."]}}